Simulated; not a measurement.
{"property": "core-level binding energies and their shifts (XPS)", "surface": "bare Pt(111)", "species": "What this step leaves on the surface.", "step": "Dissociative adsorption, on bare Pt(111): WCl₅ dissociates at its bond to Cl", "equation": "WCl₅ → WCl₄* + Cl*", "notation": "A star marks what is bound to the surface.", "molecules": ["WCl₅, tungsten pentachloride"], "structure_from": "r²SCAN+rVV10 in our DFT code relaxed it, after a search with a learned potential. In that functional the step's energy is -3.44 eV, where a negative one is downhill. That doesn't show that the step occurs, and the product may have lower forms.", "series": ["Core levels after a step on several surfaces: WCl₅ dissociates at its bond to Cl, changing the surface", "Core levels after a step on bare Pt(111): MCl₅ dissociates at its bond to Cl, changing the central atom M", "Core levels after a step on bare Pt(111): WCl₅ loses one Cl after another, the first as it arrives from the gas, changing the number of ligands already lost"], "slab": "The slab was cut from the bulk crystal, with 4 atomic layers. The lowest 2 are held at the bulk's places. Here its cell has 64 Pt, W and 5 Cl in all, on 1.07 nm², which makes 0.94 of the added species per nm².", "definition": "A binding energy is the energy that takes one electron out of that atom's core shell, with the other electrons relaxed and the nuclei held, as in the main line of an X-ray photoelectron spectrum (XPS). It counts from the Fermi level. For a shift from a gas, the clean face's work function is added. A shift is this line less the other, so that a positive one is a higher binding energy. Its initial-state part is the change in the depth of the shell's Kohn–Sham level without a hole, and its final-state part is the rest, which is negative where the hole is better screened. Satellites, multiplets and vibrations are left out.", "method": "Plane-wave PAW DFT in VASP 6.6.1, in r²SCAN, RPBE and PBEsol, all on that one structure, with a cutoff of 450 eV, real-space projectors, Gaussian smearing of 0.15 eV, a Γ-centred 3×3 mesh, and the Coulomb kernel cut off across the vacuum. The PAW files are Pt, W_sv_GW and Cl_GW. Each energy is the difference of two self-consistent total energies, with and without the hole (ΔSCF). The hole is spherical and has no spin, and the rest of the core is frozen. The runs have no spin. The electron goes to the Fermi level. Our own classical correction, for a charge and its mirror image with the calculated dipole, takes out the repulsion of the hole's periodic images. Charges are Bader's, from critic2, and count the hole's own. They're only a rough guide to a shift, since a hole makes its atom's basin swell, and the border between two atoms of one element moves easily. So a species' gain of Bader electrons overstates what the hole draws from the slab, most of all where its atom is bonded to the surface. A bond here is a distance within about 0.4 Å of the sum of two covalent radii.", "scale": "The calculation gives only differences, so each functional is made to match one measured line of each element, which no shift depends on: W 4f7/2 at 31.4 eV from the Fermi level in tungsten (as given by the X-Ray Data Booklet); Cl 2p3/2 at 207.39 eV in HCl gas (as given by Beach, 1985); Pt 4f7/2 at 71.07 eV from the Fermi level in platinum (as given by NIST Technical Note 1289).", "known_errors": "Our lab check was on faces of metals, clean and with atoms or small molecules. r²SCAN missed 19 measured shifts of the substrate's own top atoms by 0.07 eV on average, or 20% of their mean size (RPBE by 0.06 eV and PBEsol by 0.06 eV), and by 0.1 at most, and had the right sign in 15 of the 15 of 0.2 eV or more. It missed 34 binding energies by 0.20 eV on average, or 0.05% (RPBE by 0.26 eV and PBEsol by 0.27 eV), and by 0.7 at most. In a change of those from one species or surface to another it missed by 0.29 eV, or 23% of the changes' mean size. That met our own marks. It had no case like this one, with such a species on this sort of substrate, so these values' errors may be larger. A transition metal's own line in a compound is less sure: r²SCAN missed 6 measured shifts of Ti, Cr, Fe and Co between gases by 0.45 eV on average, or 18% (HSE06 by 0.30 eV). The scale of W is set in a metallic crystal, and carries over to other materials less well. On such scales r²SCAN's binding energies of gases were off from measurements by -0.1 to +0.1 eV for Sn, -1.2 to -0.3 eV for Ti, -1.1 to -0.3 eV for Cr, +0.3 to +0.4 eV for Fe and +0.2 to +0.9 eV for Co (at most 0.3%), and no other element was tested. A distance between such a line and another element's has that error too, and shifts between like compounds should be surer. On the molecules by which we chose the PAW files, r²SCAN's shifts differed on average from those of all-electron PySCF, whose whole core relaxes, by 0.07 eV for W (1%; 4 molecules; 0.03 eV in the final-state part alone), 0.09 eV for Cl (3%; 7 molecules; 0.03 eV in the final-state part alone) and 0.03 eV for Pt (2%; 3 molecules; 0.05 eV in the final-state part alone). In tests on Al, Cu or Ru, a line moved by 0.02 eV on average and 0.07 at most with the holes twice as far apart, at the same coverage (6 holes, in PBEsol); by 0.01 eV on average and 0.02 at most with a finer k-mesh (6 holes, in PBEsol); by 0.04 eV on average and 0.14 at most with a cutoff of 600 eV and exact projectors (6 holes, in r²SCAN). At the top of a tall species the holes' distance moved one by 0.11 eV. No thicker slab of a metal was tested. No shift of a surface species from a free molecule was checked against measurements, and such a one also has the error of the face's vacuum level. The lines are for this coverage, and include the field of the species in the other cells. In three PBEsol tests outside metals, a quarter of the coverage moved a line by 0.14 to 0.37 eV, or 14 to 27% of the species' change to the vacuum level. A line also depends on its structure: bonds 0.02 Å shorter moved one molecule's Hf 4f by 0.22 eV.", "doubts_on_the_structure": ["The program warned of the electronic state or energy of the lowest product (unconfirmed state)."], "substrate": {"about": "Its own lines are of a hole in a supercell of 64 atoms of the bulk crystal, at the slab's calculated lattice. The scales' crystals have lattices of their own, so even a pure metal's line can differ a little from the one that sets its scale.", "binding_energy_eV": {"Pt 4f7/2": {"r²SCAN": 71.06, "RPBE": 71.06, "PBEsol": 71.06}}, "clean_face's_work_function_eV": {"r²SCAN": 5.79, "RPBE": 5.53, "PBEsol": 5.84}, "work_function_with_the_species_in_r²SCAN_eV": 5.68}, "lines": [{"line": "W 4f7/2", "atom": "W1", "which_is": "W in Cl4W, bonded to 4 Cl, and to 3 Pt of the surface", "atoms_like_it_with_itself": 1, "bond_lengths_ang": {"Cl": [2.28, 2.28, 2.3, 2.63], "surface Pt": [2.57, 2.63, 2.63]}, "height_over_the_clean_face's_outermost_heavy_atom_ang": 2.2, "binding_energy_eV": {"r²SCAN": 33.05, "RPBE": 32.93, "PBEsol": 32.91}, "shifts": [{"from": "free WF6's W bonded to 6 F", "eV": {"r²SCAN": -7.03, "RPBE": -6.72, "PBEsol": -6.44}, "initial-state_part_in_r²SCAN_eV": -2.59, "final-state_part_in_r²SCAN_eV": -4.44}], "in_r²SCAN": {"bader_charge_without_and_with_the_hole_e": [1.96, 1.47], "species'_gain_of_bader_electrons_with_the_hole": 1.26, "correction_for_the_hole's_images_already_included_eV": 0.0}}, {"line": "Cl 2p3/2", "atom": "Cl2", "which_is": "Cl, bonded to 3 Pt of the surface", "atoms_like_it_with_itself": 1, "bond_lengths_ang": {"surface Pt": [2.45, 2.46, 2.49]}, "height_over_the_clean_face's_outermost_heavy_atom_ang": 1.8, "binding_energy_eV": {"r²SCAN": 198.4, "RPBE": 198.5, "PBEsol": 198.56}, "shifts": [{"from": "free HCl's Cl bonded to H", "eV": {"r²SCAN": -3.2, "RPBE": -3.36, "PBEsol": -2.99}, "initial-state_part_in_r²SCAN_eV": 1.69, "final-state_part_in_r²SCAN_eV": -4.89}], "in_r²SCAN": {"bader_charge_without_and_with_the_hole_e": [-0.3, 0.04], "species'_gain_of_bader_electrons_with_the_hole": 0.72, "correction_for_the_hole's_images_already_included_eV": 0.0}}, {"line": "Cl 2p3/2", "atom": "Cl3", "which_is": "Cl in Cl4W, bonded to W, and to Pt of the surface", "atoms_like_it_with_itself": 1, "bond_lengths_ang": {"W": [2.63], "surface Pt": [2.37]}, "height_over_the_clean_face's_outermost_heavy_atom_ang": 2.4, "binding_energy_eV": {"r²SCAN": 197.77, "RPBE": 197.88, "PBEsol": 197.93}, "shifts": [{"from": "free HCl's Cl bonded to H", "eV": {"r²SCAN": -3.84, "RPBE": -3.98, "PBEsol": -3.62}, "initial-state_part_in_r²SCAN_eV": 0.72, "final-state_part_in_r²SCAN_eV": -4.56}], "in_r²SCAN": {"bader_charge_without_and_with_the_hole_e": [-0.41, 0.02], "species'_gain_of_bader_electrons_with_the_hole": 0.73, "correction_for_the_hole's_images_already_included_eV": -0.01}}, {"line": "Cl 2p3/2", "atom": "Cl4", "which_is": "Cl in Cl4W, bonded to W", "atoms_like_it_with_itself": 3, "bond_lengths_ang": {"W": [2.28]}, "height_over_the_clean_face's_outermost_heavy_atom_ang": 3.2, "binding_energy_eV": {"r²SCAN": 198.01, "RPBE": 198.1, "PBEsol": 198.12}, "shifts": [{"from": "free HCl's Cl bonded to H", "eV": {"r²SCAN": -3.59, "RPBE": -3.75, "PBEsol": -3.44}, "initial-state_part_in_r²SCAN_eV": 0.6, "final-state_part_in_r²SCAN_eV": -4.19}], "in_r²SCAN": {"bader_charge_without_and_with_the_hole_e": [-0.44, 0.05], "species'_gain_of_bader_electrons_with_the_hole": 0.78, "range_of_the_like_atoms'_initial-state_shifts_from_this_one_eV": [-0.11, 0.02], "correction_for_the_hole's_images_already_included_eV": -0.02}}, {"line": "Pt 4f7/2", "atom": "Pt5", "which_is": "surface Pt bonded to 9 Pt, and to W of the species", "atoms_like_it_with_itself": 3, "bond_lengths_ang": {"Pt": "2.75 to 2.85", "species W": [2.63]}, "height_over_the_clean_face's_outermost_heavy_atom_ang": 0.1, "binding_energy_eV": {"r²SCAN": 71.33, "RPBE": 71.28, "PBEsol": 71.26}, "shifts": [{"from": "the substrate's own line", "eV": {"r²SCAN": 0.27, "RPBE": 0.21, "PBEsol": 0.2}, "initial-state_part_in_r²SCAN_eV": -0.02, "final-state_part_in_r²SCAN_eV": 0.29}], "in_r²SCAN": {"bader_charge_without_and_with_the_hole_e": [-0.13, -0.06], "range_of_the_like_atoms'_initial-state_shifts_from_this_one_eV": [-0.01, 0.13], "correction_for_the_hole's_images_already_included_eV": 0.0}}, {"line": "Pt 4f7/2", "atom": "Pt6", "which_is": "surface Pt bonded to 9 Pt, and to Cl of the species", "atoms_like_it_with_itself": 4, "bond_lengths_ang": {"Pt": "2.67 to 3.01", "species Cl": [2.46]}, "height_over_the_clean_face's_outermost_heavy_atom_ang": 0.0, "binding_energy_eV": {"r²SCAN": 70.95, "RPBE": 70.92, "PBEsol": 70.93}, "shifts": [{"from": "the substrate's own line", "eV": {"r²SCAN": -0.11, "RPBE": -0.14, "PBEsol": -0.14}, "initial-state_part_in_r²SCAN_eV": -0.21, "final-state_part_in_r²SCAN_eV": 0.1}], "in_r²SCAN": {"bader_charge_without_and_with_the_hole_e": [0.06, 0.1], "range_of_the_like_atoms'_initial-state_shifts_from_this_one_eV": [-0.03, 0.24], "correction_for_the_hole's_images_already_included_eV": 0.0}}], "agreement_of_the_functionals": {"shifts_whose_sign_they_agree_on": 6, "shifts_whose_sign_they_disagree_on": 0, "their_mean_span": "0.29 eV, or 10% of the shifts' mean size"}, "clean_face's_top_atoms'_binding_energies_in_r²SCAN_eV": ["Pt bonded to 9 Pt, 0.0 Å deep: 70.72", "Pt bonded to 12 Pt, 2.3 Å deep: 71.01"], "structure": {"about": "In Å, with z along the outward normal. The atoms with lines are numbered, and the rest of the species and the slab's nearest atoms follow.", "cell_ang": [[11.102, 0.0, 0.0], [-5.551, 9.615, 0.0], [0.0, 0.0, 21.0]], "atoms": ["W1 0.00 0.00 0.00", "Cl2 2.75 -4.84 -0.42", "Cl3 2.29 -1.29 0.17", "Cl4 1.30 1.54 1.06", "Pt5 1.36 0.82 -2.11", "Pt6 4.24 -3.96 -2.17", "Cl -1.82 1.04 0.95", "Cl -0.64 -1.90 1.08", "Pt 2.76 -1.56 -2.14", "Pt 2.75 -6.54 -2.18", "Pt 1.24 -3.98 -2.19", "Pt -1.40 0.75 -2.02", "Pt -0.06 -1.60 -2.09", "Pt 5.49 -3.23 -4.42", "Pt 6.96 -4.02 -2.16", "Pt 5.56 -1.57 -2.17", "Pt 2.74 3.19 -2.17", "Pt 0.00 3.21 -2.20", "Pt 4.14 0.83 -2.18", "Pt 2.71 1.58 -4.45", "Pt 2.74 -3.20 -4.43", "Pt -0.05 1.58 -4.44", "Pt 4.12 -5.61 -4.46", "Pt 1.34 -0.81 -4.45"]}, "run_times": ["the ground state of a slab in VASP, in PBEsol and then RPBE and then r²SCAN (70 atoms): 2,770 s on 16 vCPUs (AMD EPYC).", "a core hole of a slab in VASP, in PBEsol and then RPBE and then r²SCAN, 6 runs (70 atoms): 2,221 to 4,178 s each on 16 vCPUs (AMD EPYC, Intel Xeon)."]}